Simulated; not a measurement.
{"material": "amorphous SiO₂/largely crystalline HfO₂ with an oxide layer of 75% Yb and 25% Ti", "family": "dipole layers between amorphous silica and largely crystalline hafnia", "design": {"dopant": "Ti", "codopant": "Yb", "share": 75}, "added_cations_1e14_per_cm2": {"Ti": 1.81, "Yb": 5.44}, "method": "Learned potentials made this structure. NEP89 quenched the two films, and PET-MAD relaxed them, and then, with every mass set to 25 u, melted the middle of the stack at 5000 K, held it at 3200 K for 4.5 ps, cooled it to 1400 K in 9 ps and then to 100 K, and relaxed it. r²SCAN in VASP at 420 eV (PAW, Γ point, dipole correction) then relaxed it for up to 12 steps, towards 0.12 eV/Å. Atoms tagged 0 stayed where the potentials put them, and those tagged 2 moved as one body. A threshold shift is the vacuum step of a blank, which is the same stack with a layer of HfO₂, less this stack's. The learned potential is poor for open 4f shells, so it melted Lu in place of Yb, and only the DFT relaxation tells the two apart. There Yb is trivalent, with its 4f electrons held in the core, so their levels are left out of the gap. Our DFT code has no PAW file of Eu, Gd or Yb with 4f in the core, so VASP calculated these cells. The undoped ones are our DFT code's.", "check_against_measurements": "This method missed its check: for six elements, differences between mean shifts were 0.32 V off, where 0.25 was allowed and predicting no change gives 0.44. That supports a large change's direction, and not its size. The other quantities are unchecked. Measured with Ti alone, in other stacks: about +0.25 V for 1 nm of its oxide (Maeng et al., Applied Physics Letters 96, 082905, 2010). No measured shift was compared for Yb.", "limits": "There is no silicon channel, gate metal or fixed charge, and the layer was put at the interface by hand. The potentials have no explicit long-range electrostatics. PET-MAD's energies favour large dipoles more than r²SCAN's do, so it probably exaggerates differences between layers. The slab's free faces can set its gap. The melt's height is fixed by an assumed volume for each oxide, which the added thickness mostly repeats.", "note": "This is one small glass. Its step scatters from glass to glass by 0.6 to 1.2 V, depending on the layer, so only the mean of many is a prediction. A state's shares are of its weight inside VASP's PAW spheres, and another division would give other shares.", "zero_of_the_shifts": "The blank only adds HfO₂ to HfO₂, which should shift nothing, yet its vacuum step lies 0.26 ± 0.05 V from that of the stack with no layer, for an unknown cause. So the zero of these shifts is unsure by about that much, and those from the blank were mostly more negative than the measured ones. This layer's mean shift is negative from the blank and positive from the stack with no layer, so the calculation doesn't show which way it moves a threshold.", "threshold_shift_of_all_cells_V": {"mean": -0.137, "standard_error": 0.068, "cells": 126, "mean_from_the_stack_with_no_layer": 0.123}, "r2SCAN": {"vacuum_step_hafnia_less_silica_eV": -0.914, "slab_gap_eV": 3.24, "highest_filled_state_shares": {"Si": 0.0, "O": 0.92, "Hf": 0.05, "Yb": 0.01, "Ti": 0.02}, "lowest_empty_state_shares": {"Si": 0.0, "O": 0.11, "Hf": 0.06, "Yb": 0.02, "Ti": 0.81}, "threshold_shift_V": -0.687, "largest_force_left_eV_per_angstrom": 0.116, "dopants": {"Ti": {"effective_coordination_number": 4.56, "oxygen_bond_angstrom": 1.891, "share_of_its_oxygens_on_Si": 0.36, "share_of_its_oxygens_on_Hf": 0.82}, "Yb": {"effective_coordination_number": 4.95, "oxygen_bond_angstrom": 2.201, "share_of_its_oxygens_on_Si": 0.64, "share_of_its_oxygens_on_Hf": 0.48}}, "Si_O_Si_bridges": 38, "oxygens_on_one_Si": 20, "O_O_bonds": 0}, "structure_from_the_learned_potentials": {"cell_angstrom": [10.5, 10.5, 29.0], "elements": "Si Si Si Si O Si O O O O O O O O Si O Si O O O O Si Si O Si O Si Si O Si O Si O O Si O O Si Si O Si O O O Si O Si O O O O O O O O Si O O O Si O O O O O O Si O O O Si O O O O Hf Hf Hf O O Hf O Hf O Hf O O Hf O O Hf Hf O O Hf Hf O O Hf Hf O O O O Hf O O Hf O Hf O O Hf O O O O O O O Hf O O O O Hf Hf O O O O O Hf Hf O O O O O O O O Hf Hf Yb O O O Yb O Yb O O O O O Yb O Yb O O O Ti Yb Ti", "tags": "101101010100101010011001100100000010100100011100110111110010110101011110122222222111122111122121111111221112212121212212111211212211122212122222111111111111111111111", "positions_angstrom": [[4.359, 6.806, 13.755], [0.029, 0.477, 6.204], [5.665, 1.764, 16.574], [1.788, 0.377, 9.693], [0.359, 4.674, 5.565], [8.606, 3.309, 11.508], [9.82, 3.483, 7.587], [7.411, 9.826, 12.216], [0.684, 6.24, 7.775], [7.212, 7.755, 10.73], [0.181, 1.954, 5.553], [3.672, 9.9, 7.857], [10.463, 7.297, 10.221], [10.15, 7.222, 5.576], [4.421, 4.058, 9.487], [7.643, 7.976, 5.654], [10.315, 6.092, 9.129], [6.54, 6.491, 7.452], [8.519, 3.264, 5.284], [4.818, 7.9, 9.184], [1.568, 8.777, 11.933], [5.299, 6.483, 8.464], [2.772, 0.63, 7.255], [2.023, 3.439, 11.446], [7.23, 9.347, 10.63], [7.267, 3.893, 7.507], [9.726, 9.904, 8.725], [1.054, 2.186, 11.932], [4.418, 3.445, 7.956], [9.18, 8.419, 6.081], [9.658, 9.838, 5.405], [4.358, 3.107, 6.385], [4.987, 6.878, 5.373], [2.139, 1.494, 8.483], [1.812, 4.85, 10.701], [1.559, 10.446, 6.413], [4.812, 5.395, 13.035], [0.732, 6.16, 6.145], [6.57, 6.749, 5.864], [3.226, 10.172, 10.27], [3.713, 6.039, 6.036], [9.44, 8.628, 7.7], [3.912, 6.239, 7.64], [4.664, 3.116, 10.737], [4.442, 9.481, 9.284], [3.205, 3.912, 16.261], [8.556, 4.02, 8.462], [9.779, 0.637, 7.649], [4.57, 8.079, 12.782], [1.639, 6.048, 11.815], [2.232, 6.563, 5.643], [8.206, 4.799, 11.897], [5.555, 5.32, 9.584], [10.205, 7.247, 12.97], [8.488, 3.172, 9.859], [0.715, 7.476, 11.68], [7.074, 5.351, 5.214], [8.817, 5.601, 8.785], [5.591, 3.106, 17.424], [9.993, 3.36, 5.976], [0.442, 4.792, 9.893], [0.845, 1.181, 10.696], [3.708, 4.437, 5.688], [0.776, 9.716, 9.202], [3.584, 1.677, 6.296], [10.089, 2.848, 12.171], [7.146, 3.866, 5.882], [3.064, 4.953, 9.728], [5.858, 10.031, 9.925], [8.554, 9.959, 9.831], [1.935, 3.358, 15.453], [5.812, 2.971, 5.652], [0.773, 5.391, 20.182], [0.716, 6.684, 23.734], [7.72, 6.684, 23.726], [4.219, 0.065, 22.256], [5.968, 2.73, 23.356], [7.719, 0.067, 22.258], [5.969, 4.2, 21.964], [9.471, 6.729, 21.771], [9.468, 2.729, 23.363], [9.26, 2.061, 15.962], [9.525, 1.167, 19.464], [8.196, 10.307, 14.687], [2.84, 7.851, 16.153], [5.97, 6.728, 21.771], [9.47, 4.2, 21.972], [6.829, 0.931, 13.377], [0.776, 0.243, 20.07], [3.046, 6.306, 17.632], [2.156, 2.092, 19.77], [7.719, 5.315, 22.253], [7.715, 3.877, 23.784], [1.222, 7.926, 19.137], [0.719, 5.317, 22.259], [4.234, 4.552, 17.795], [2.983, 3.668, 19.042], [4.929, 7.077, 15.319], [2.488, 6.442, 19.618], [9.223, 3.954, 16.652], [1.69, 1.777, 15.671], [2.866, 9.577, 14.903], [2.466, 1.481, 21.774], [2.468, 9.453, 21.972], [6.031, 10.251, 19.273], [7.74, 0.383, 20.11], [2.48, 0.953, 18.204], [0.717, 0.067, 22.259], [5.971, 1.477, 21.773], [5.99, 6.674, 19.621], [2.465, 6.731, 21.775], [3.862, 7.966, 19.752], [4.219, 5.316, 22.255], [2.794, 6.81, 14.27], [4.22, 6.682, 23.729], [0.314, 2.809, 19.754], [9.468, 9.452, 21.967], [4.22, 3.875, 23.782], [4.192, 0.158, 20.061], [5.97, 9.449, 21.967], [2.632, 9.452, 19.005], [6.647, 8.455, 19.087], [7.672, 5.463, 20.107], [0.718, 1.435, 23.734], [5.926, 5.967, 17.707], [9.499, 4.622, 19.626], [2.469, 2.729, 23.359], [6.532, 0.647, 17.496], [7.717, 9.126, 23.784], [0.716, 9.127, 23.785], [4.385, 5.456, 20.005], [8.778, 3.014, 18.479], [6.892, 6.56, 15.868], [2.468, 7.98, 23.36], [4.219, 9.124, 23.783], [0.719, 3.877, 23.786], [9.632, 5.58, 17.912], [7.719, 1.434, 23.733], [3.871, 9.252, 17.419], [4.218, 1.433, 23.728], [2.469, 4.202, 21.97], [9.468, 1.48, 21.777], [5.969, 7.978, 23.356], [9.468, 7.978, 23.357], [6.6, 6.092, 11.864], [7.57, 2.273, 12.228], [2.208, 3.908, 13.942], [4.899, 1.051, 13.05], [10.265, 7.998, 17.41], [4.284, 1.166, 16.072], [3.862, 2.976, 12.705], [0.894, 7.127, 15.897], [6.705, 1.773, 15.31], [9.276, 10.492, 17.765], [7.822, 4.848, 15.687], [8.422, 7.837, 16.015], [0.986, 5.812, 14.191], [2.152, 1.419, 12.838], [3.23, 9.821, 12.81], [0.53, 4.225, 15.747], [7.119, 6.923, 13.816], [1.475, 9.351, 17.071], [2.654, 0.345, 16.327], [8.546, 8.378, 13.796], [8.285, 0.676, 16.311]]}, "structure_after_r2SCAN": {"cell_angstrom": [10.5, 10.5, 29.0], "elements": "Si Si Si Si O Si O O O O O O O O Si O Si O O O O Si Si O Si O Si Si O Si O Si O O Si O O Si Si O Si O O O Si O Si O O O O O O O O Si O O O Si O O O O O O Si O O O Si O O O O Hf Hf Hf O O Hf O Hf O Hf O O Hf O O Hf Hf O O Hf Hf O O Hf Hf O O O O Hf O O Hf O Hf O O Hf O O O O O O O Hf O O O O Hf Hf O O O O O Hf Hf O O O O O O O O Hf Hf Yb O O O Yb O Yb O O O O O Yb O Yb O O O Ti Yb Ti", "tags": "101101010100101010011001100100000010100100011100110111110010110101011110122222222111122111122121111111221112212121212212111211212211122212122222111111111111111111111", "positions_angstrom": [[4.215, 6.766, 13.626], [0.029, 0.477, 6.204], [5.446, 1.761, 16.39], [1.768, 0.385, 9.692], [0.359, 4.674, 5.565], [8.588, 3.32, 11.489], [9.82, 3.483, 7.587], [7.354, 9.793, 12.147], [0.684, 6.24, 7.775], [7.182, 7.727, 10.64], [0.181, 1.954, 5.553], [3.672, 9.9, 7.857], [10.44, 7.331, 10.156], [10.15, 7.222, 5.576], [4.418, 4.057, 9.476], [7.643, 7.976, 5.654], [10.306, 6.098, 9.112], [6.54, 6.491, 7.452], [8.519, 3.264, 5.284], [4.786, 7.886, 9.19], [1.534, 8.818, 11.835], [5.299, 6.483, 8.464], [2.772, 0.63, 7.255], [2.024, 3.431, 11.352], [7.209, 9.322, 10.567], [7.267, 3.893, 7.507], [9.726, 9.904, 8.725], [1.036, 2.217, 11.891], [4.418, 3.445, 7.956], [9.18, 8.419, 6.081], [9.658, 9.838, 5.405], [4.358, 3.107, 6.385], [4.987, 6.878, 5.373], [2.139, 1.494, 8.483], [1.81, 4.864, 10.653], [1.559, 10.446, 6.413], [4.697, 5.346, 12.93], [0.732, 6.16, 6.145], [6.57, 6.749, 5.864], [3.217, 10.182, 10.253], [3.713, 6.039, 6.036], [9.44, 8.628, 7.7], [3.912, 6.239, 7.64], [4.662, 3.118, 10.724], [4.426, 9.472, 9.272], [2.944, 3.897, 16.155], [8.556, 4.02, 8.462], [9.779, 0.637, 7.649], [4.447, 8.025, 12.638], [1.606, 6.08, 11.742], [2.232, 6.563, 5.643], [8.157, 4.807, 11.87], [5.562, 5.312, 9.573], [10.141, 7.285, 12.856], [8.476, 3.168, 9.847], [0.69, 7.513, 11.605], [7.074, 5.351, 5.214], [8.817, 5.601, 8.785], [5.383, 3.129, 17.204], [9.993, 3.36, 5.976], [0.433, 4.793, 9.861], [0.798, 1.2, 10.662], [3.708, 4.437, 5.688], [0.776, 9.716, 9.186], [3.584, 1.677, 6.296], [10.084, 2.907, 12.136], [7.146, 3.866, 5.882], [3.08, 4.981, 9.706], [5.858, 10.026, 9.858], [8.546, 9.946, 9.816], [1.711, 3.333, 15.3], [5.812, 2.971, 5.652], [0.609, 5.443, 19.941], [0.554, 6.768, 23.484], [7.557, 6.767, 23.477], [4.057, 0.149, 22.007], [5.806, 2.813, 23.107], [7.556, 0.15, 22.008], [5.806, 4.284, 21.714], [9.309, 6.812, 21.522], [9.306, 2.813, 23.114], [9.053, 2.056, 15.782], [9.359, 1.216, 19.267], [8.013, 10.272, 14.594], [2.65, 7.857, 15.981], [5.808, 6.811, 21.521], [9.307, 4.284, 21.723], [6.758, 0.912, 13.267], [0.618, 0.292, 19.846], [2.898, 6.334, 17.431], [2.011, 2.126, 19.529], [7.557, 5.398, 22.004], [7.552, 3.961, 23.534], [1.039, 7.967, 18.919], [0.557, 5.4, 22.01], [4.059, 4.583, 17.606], [2.863, 3.705, 18.886], [4.802, 7.052, 15.171], [2.325, 6.514, 19.399], [9.007, 3.936, 16.454], [1.43, 1.757, 15.481], [2.705, 9.534, 14.719], [2.303, 1.564, 21.524], [2.305, 9.537, 21.723], [5.847, 10.275, 19.138], [7.577, 0.418, 19.895], [2.296, 0.99, 17.966], [0.554, 0.151, 22.01], [5.808, 1.561, 21.524], [5.872, 6.68, 19.392], [2.303, 6.815, 21.526], [3.641, 8.056, 19.534], [4.056, 5.399, 22.006], [2.658, 6.758, 14.152], [4.058, 6.766, 23.48], [0.178, 2.849, 19.5], [9.306, 9.535, 21.718], [4.057, 3.958, 23.532], [3.989, 0.232, 19.838], [5.807, 9.533, 21.717], [2.419, 9.509, 18.803], [6.444, 8.485, 18.878], [7.533, 5.517, 19.877], [0.556, 1.518, 23.485], [5.781, 5.963, 17.506], [9.359, 4.633, 19.405], [2.306, 2.812, 23.11], [6.286, 0.656, 17.347], [7.555, 9.209, 23.535], [0.553, 9.21, 23.535], [4.227, 5.542, 19.778], [8.598, 3.014, 18.3], [6.743, 6.542, 15.7], [2.305, 8.063, 23.111], [4.057, 9.208, 23.534], [0.557, 3.961, 23.537], [9.44, 5.559, 17.688], [7.557, 1.518, 23.484], [3.632, 9.288, 17.207], [4.056, 1.516, 23.479], [2.306, 4.285, 21.721], [9.306, 1.564, 21.528], [5.807, 8.061, 23.107], [9.305, 8.062, 23.108], [6.518, 6.071, 11.765], [7.579, 2.255, 12.192], [2.042, 3.888, 13.805], [4.852, 1.016, 12.89], [10.082, 8.012, 17.226], [4.073, 1.198, 15.826], [3.819, 2.981, 12.668], [0.722, 7.123, 15.732], [6.515, 1.77, 15.148], [9.088, 10.498, 17.617], [7.608, 4.81, 15.486], [8.27, 7.807, 15.87], [0.829, 5.799, 14.06], [2.144, 1.422, 12.761], [3.214, 9.845, 12.694], [0.303, 4.2, 15.562], [7.014, 6.921, 13.676], [1.254, 9.376, 16.851], [2.444, 0.333, 16.116], [8.453, 8.374, 13.688], [8.075, 0.674, 16.195]]}, "run_times": ["melt and quench of 2 cells with the learned potential PET-MAD, 64 runs (165 atoms): 2,220 to 6,643 s each on 4 vCPUs (AMD EPYC, Intel Xeon).", "r²SCAN relaxation in VASP, 127 runs (165 atoms): 1,233 to 15,288 s each on 16 vCPUs (AMD EPYC, Intel Xeon).", "HSE06 single point in VASP, 4 runs (165 atoms): 1,239 to 1,842 s each on 16 vCPUs (AMD EPYC, Intel Xeon)."]}